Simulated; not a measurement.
{"formula": "BN", "space_group": "R3m", "property": "orbital make-up of the electronic states", "method": {"name": "r²SCAN+rVV10, with Löwdin's projections of the states", "program": "our DFT code", "known_error": "In our tests on 61 crystals, our DFT code and VASP agreed within 0.05 eV on a centre and 1 point on a share nine times in ten, but another choice of orbitals often changes a share by 10 to 60% of itself, and typically moves a centre by 0.1 eV, or by 0.3 for an early metal's d and 0.7 for a metal's p."}, "notes": ["Our DFT code projects the states on free atoms' orbitals, made orthogonal by Löwdin's method, and our own script averages over energy, so counts and shares are approximate.", "A shell's centre is the mean energy of the middle 80% of its filled states, over all its element's atoms, and its marks are the means around their 10% and 90% points. Its count includes its share of the bonds, so a formally empty shell has one too.", "What a shell has below the lowest energy that is counted, as in the 2s bands of N, O and F, is left out, so its count can be short.", "Energies are from the valence-band top, and states are counted down to −12 eV. A shell may have gaps between its marks, so its centre is a mean and needn't be a level. Weight in a distant band can pull a mark far out, and the centre too.", "The shares of the highest filled and the lowest empty state are means over any states that are degenerate with them. Those within 0.3 eV can differ, since a flatter band nearby can outweigh that state.", "The rest of the states lies in shells that aren't named, such as most elements' outer s, or in no orbital, as between the atoms.", "The remaining notes are on the crystal's structure and ground state.", "The gap in r²SCAN+rVV10 is typically 20 to 30% too narrow, by our tests."], "values": {"filled_shells": {"B 2p": {"electrons_per_atom": 1.3, "centre_eV": -4.28, "lower_mark_eV": -7.7, "upper_mark_eV": -1.7}, "N 2p": {"electrons_per_atom": 4.2, "centre_eV": -4.23, "lower_mark_eV": -8.3, "upper_mark_eV": -1.0}}, "shares_within_0.3_eV_of_the_valence_band_top_percent": {"N 2p": 96, "B 2p": 3, "the rest": 1}, "shares_within_0.3_eV_of_the_conduction_band_bottom_percent": {"B 2p": 80, "N 2p": 12, "the rest": 8}, "shares_of_the_highest_filled_state_percent": {"N 2p": 99, "the rest": 1}, "shares_of_the_lowest_empty_state_percent": {"B 2p": 80, "N 2p": 12, "the rest": 9}}, "structure": {"cell": {"a": 2.5, "c": 9.76}, "sites": [["B", "3a", 0, 0, 0], ["N", "3a", 0, 0, 0.333]], "relaxed_in": "r²SCAN+rVV10", "starting_structure": "a calculated one from the Materials Project"}, "ground_state": {"method": "r²SCAN+rVV10", "program": "our DFT code", "energy_above_hull_meV_per_atom": 0, "magnetic_order": "none"}, "notes_on_the_results": {"notes": ["The remaining notes are on the crystal's structure and ground state.", "The crystal's relaxation began in space group P1 with 2 atoms in the primitive cell, and ended within 0.03 Å of the higher symmetry of space group R3m."]}, "run_times": {"this_property": ["Our DFT code, r²SCAN+rVV10 single point with density of states (2 atoms, 12×12×12 k-mesh, 26×26×26 k-mesh for the density of states): 7 s on 16 vCPUs (Intel Xeon)."]}}